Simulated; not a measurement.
{"formula": "SrAl3AmO7", "space_group": "Cmm2", "property": "refractive index and optical absorption", "method": {"name": "r²SCAN by independent particles, moved to HSE06's gap, without excitons, local fields, phonons or spin–orbit coupling", "program": "dft", "known_error": "We have no test on magnets, and in our tests on 54 other crystals with direct gaps over 1.2 eV, it missed the refractive index measured below the gap by 3% on average."}, "notes": ["Spin–orbit coupling, which is left out, splits a partly filled f shell, and may change the gap and this spectrum markedly.", "The onsets share the error of HSE06's gap. We have no test on such magnets, and in our tests on four magnetic dioxides of actinides HSE06 missed the measured gap by 0.3 eV on average.", "The remaining notes are on the crystal's structure and ground state.", "Nearly all the compounds of Am from which the hull is built are copies of like elements' compounds, so a missing competing phase is likelier than usual.", "A partly filled 5f shell has several states in r²SCAN, and a calculation can end in one that is up to 0.1 eV per atom above the lowest, with another gap and another ranking of the magnetic orders. In our tests against measurement, r²SCAN bound trivalent americium too weakly, by about 0.8 eV for each Am atom, and tetravalent by 0.4. So it can make americium divalent where it really isn't.", "The ground state's moments on americium are the spins alone, without the orbital moments that spin–orbit coupling brings. In trivalent americium, the usual kind, the orbital moment cancels the spin, so americium may really have no moment.", "r²SCAN puts the filled 5f levels of americium too high and the empty ones too low, so the real gap may be much wider than r²SCAN's, as it was by 1.5 to 2 eV in our tests of three dioxides.", "The ground state's band edges weren't searched for again with spin–orbit coupling, so its gap with that may be too wide. The ground state's two gaps alone don't show whether spin–orbit coupling has inverted the bands.", "With spin–orbit coupling a gap in r²SCAN is usually too narrow, unless the bands are inverted, so it needn't be nearer the real one than the gap without.", "r²SCAN can choose the wrong magnetic order, or give one to a crystal that really has none."], "caution": "Some of these results are doubtful; see the notes after them.", "values": {"refractive_index_at_long_wavelengths": 1.69, "electronic_permittivity": 2.87, "refractive_index_at_589_nm": 1.71, "refractive_index_at_589_nm_by_polarisation": {"along a": 1.73, "along b": 1.7, "along c": 1.71}, "birefringence_at_long_wavelengths": 0.031, "birefringence_at_589_nm": 0.033, "abbe_number": 62, "onset_of_direct_absorption_at_1_per_μm_eV": 3.7, "onset_above_band_gap_eV": 0.15, "onset_of_direct_absorption_at_10_per_μm_eV": 5.72, "direct_absorption_at_589_nm_per_μm": 0, "efficiency_of_an_ideal_solar_cell_0.5_μm_thick_by_direct_absorption_percent": 0.3}, "structure": {"cell": {"a": 11.062, "b": 11.134, "c": 5.19}, "sites": [["Sr", "4e", 0, 0.1615, 0], ["Al", "4c", 0.25, 0.25, 0.4942], ["Al", "4d", 0.1461, 0, 0.5298], ["Al", "4e", 0, 0.3584, 0.4528], ["Am", "4d", 0.3382, 0, 0.9782], ["O", "2a", 0, 0, 0.6494], ["O", "2b", 0, 0.5, 0.3052], ["O", "4d", 0.1548, 0, 0.1968], ["O", "4e", 0, 0.3697, 0.7879], ["O", "8f", 0.1254, 0.2903, 0.3054], ["O", "8f", 0.2164, 0.1233, 0.6871]], "relaxed_in": "r²SCAN", "starting_structure": "a guess, made by putting other elements into another crystal's structure, with its cell estimated from like compounds, by learned potentials and a fit to DFT's volumes"}, "ground_state": {"method": "r²SCAN", "program": "dft", "energy_above_hull_meV_per_atom": 13, "magnetic_order": "antiferromagnetic"}, "notes_on_the_results": {"notes": ["Every transition is moved up by 2.73 eV, which makes the least direct gap 3.55 eV, as in HSE06. That is also its band gap, to within 0.02 eV.", "The transition across r²SCAN's least direct gap is forbidden or nearly so: its Kane energy 2|p|²/m is under 0.01 eV. No transition at that point up to 3.0 eV higher has a mean Kane energy of 1 eV.", "Some polarisation reaches 1 per μm at 3.59 eV, but from 4.36 to 5.54 eV none does, and only at 5.66 eV do they all. By axis, it is first reached at 5.56 eV along a, 3.59 eV along b and 3.70 eV along c. In between, the strongest absorption falls back to 0.00 per μm, at 4.52 eV.", "Up to 11 eV, the mean ε₂, smoothed by 0.1 eV, has peaks of 0.51 at 5.8 eV, 0.46 at 6.8 eV and 0.61 at 7.5 eV.", "The shift exceeds the gap that it corrects, so the strength of the absorption near the edge is uncertain. Where that absorption is strong, the index is uncertain too, even at long wavelengths. In a magnet one shift for all transitions is crude, and those within an ion's own shell, which colour many such crystals, are missing. With Am, spin–orbit coupling could lower the edge by anything from almost nothing to about 1.2 eV, and no value from this spectrum is corrected for that. If p, d or f levels of Am form a band edge, spin–orbit coupling mixes them, which can brighten a weak or forbidden transition, though not one that parity forbids, and can shrink the spread between polarisations. r²SCAN misplaces the f levels of Am, so the transitions from or to them are unreliable.", "A weaker band lies below the main absorption, and the onset at 1 per μm may be either's."]}, "run_times": {"this_property": ["HSE06 single point with band energies, 2 runs (48 atoms, 12 k-points, bands at 5 k-points, spin-polarised): 13 to 17 min each on 32 vCPUs (Intel Xeon).", "PBEsol+U single point, 2 runs (48 atoms, 6 k-points, spin-polarised): 65 to 82 s each on 4 vCPUs (Intel Xeon).", "PBEsol+U search for the lowest filling of the orbitals (48 atoms, 6 k-points, spin-polarised, light settings): 6.3 min on 4 vCPUs (Intel Xeon).", "r²SCAN single point with independent-particle optics, 2 runs (48 atoms, 64 k-points, spin-polarised): 4.2 min (1 k-point for the optics, 129 empty bands) and 1.9 h (207 empty bands, k·p interpolation between the k-points) on 16 vCPUs (Intel Xeon).", "Together these used 49 vCPU-hours."]}}